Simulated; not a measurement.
{"formula": "Cs2CaTe2", "space_group": "Ibam", "property": "band gap", "method": {"name": "HSE06, without phonons or spin–orbit coupling, but for the values that name the coupling", "program": "dft", "known_error": "In our tests on 150 semiconductors to which it gave 1 to 4 eV, HSE06 missed the measured gap by 0.3 eV on average, and was up to about 1 eV too narrow in ionic ones."}, "notes": ["The change that spin–orbit coupling makes to the gap is from HSE06 made self-consistent with it.", "In our tests on 16 gaps under 4 eV, HSE06 with the coupling was 0.2 eV narrower than measured on average, and it can be 1 eV narrower in an ionic crystal.", "Coordinates of k are in the reciprocal axes of the conventional cell."], "structure": {"cell": {"a": 8.305, "b": 15.386, "c": 7.681}, "sites": [["Cs", "8j", 0.1577, 0.3524, 0], ["Ca", "4a", 0, 0, 0.25], ["Te", "8j", 0.2034, 0.1066, 0]], "relaxed_in": "r²SCAN+rVV10", "starting_structure": "a calculated one from the Alexandria database"}, "values": {"band_gap_eV": 3.06, "gap_type": "indirect", "valence_top_at": "zone-boundary point k = (0, 1, 0)", "conduction_bottom_at": "Γ", "least_direct_gap_eV": 3.36, "least_direct_gap_at": "Γ", "band_gap_with_spin_orbit_eV": 2.98, "least_direct_gap_with_spin_orbit_eV": 3.26}, "ground_state": {"method": "r²SCAN+rVV10", "program": "dft", "energy_above_hull_meV_per_atom": 46, "band_gap_eV": 2.73, "band_gap_with_spin_orbit_eV": 2.66, "magnetic_order": "none"}, "run_times": {"this_property": ["HSE06 single point with band energies (10 atoms, 3×3×3 k-mesh, bands at 6 k-points): 21 s on 16 vCPUs (Intel Xeon).", "HSE06 single point (10 atoms, 12 k-points): 14 s on 16 vCPUs (Intel Xeon).", "HSE06+SOC single point (10 atoms, 12 k-points): 82 s on 16 vCPUs (Intel Xeon).", "Together these used 31 vCPU-minutes."]}}